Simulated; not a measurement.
{"formula": "Sc3Ni20B6", "space_group": "Fm-3m", "property": "vacancy", "of": {"defect": "Ni vacancy", "site": ["Ni", "48h", 0, 0.1717, 0.1717], "charge": 0}, "method": {"name": "r²SCAN supercell, relaxed in a fixed cell", "program": "dft", "known_error": "In 25 pure metals the vacancy's energy was 0.3 eV from the measured one on average and up to 1.1 eV off; no alloy or metallic compound was checked, and of magnetic compounds only two oxides, whose O vacancies were 0.3 and 0.9 eV too high."}, "notes": ["It is in a supercell of 116 atoms that repeats every 10.5 Å.", "In the compound the chemical potential of Ni is at most its element's, and wherever it is lower, the vacancy costs less by as much.", "An element's sites are numbered in the order in which the structure lists them."], "values": {"formation_energy_with_its_atom_put_in_its_element_eV": 1.45, "the_same_with_no_atom_moved_eV": 1.64, "element_as": "ferromagnetic fcc Ni (space group Fm-3m)", "change_of_net_moment_muB": 0.0}, "structure": {"cell": {"a": 10.541}, "sites": [["Sc", "4a", 0, 0, 0], ["Sc", "8c", 0.25, 0.25, 0.25], ["Ni", "32f", 0.3858, 0.3858, 0.3858], ["Ni", "48h", 0, 0.1717, 0.1717], ["B", "24e", 0.2677, 0, 0]], "relaxed_in": "r²SCAN", "starting_structure": "a calculated one from the Materials Project"}, "ground_state": {"method": "r²SCAN", "program": "dft", "energy_above_hull_meV_per_atom": 0, "magnetic_order": "none"}, "notes_on_the_results": {"notes": ["Of the sites that DFT relaxed, the cheapest is Ni2.", "Relaxing moves the nearest atoms: 2 B by 0.03 Å outwards; 1 Ni by 0.14 Å inwards.", "A learned potential (PET-OMat) gave DFT its first guesses, and found no other low minimum by pushing the atoms around this vacancy. Also relaxed: Ni1, 0.05 eV higher (its largest move is Sc's 0.49 Å and its shortest new contact is B–Sc at 3.33 Å)."]}, "run_times": {"this_property": ["Choice of a supercell: 2 s on 16 vCPUs (AMD EPYC).", "The learned potential PET-OMat, relaxations of a supercell with a vacancy (115 atoms, 2 defect positions): 37 s on 16 vCPUs (Intel Xeon).", "r²SCAN relaxation in a fixed cell, 4 runs (3×3×3 k-mesh): from 1.7 min (115 atoms, 4 steps) to 2.3 min (116 atoms, 4 steps) on 16 vCPUs (AMD EPYC), summing to 8.0 min.", "r²SCAN single point, 11 runs: from 13 s (29 atoms, 8×8×8 k-mesh) to 5.5 min (115 atoms, 128 k-points) on 16 vCPUs (AMD EPYC), summing to 36 min.", "r²SCAN single point (29 atoms, 108 k-points): 18 s on 4 vCPUs (AMD EPYC).", "Together these used 12 vCPU-hours.", "Its runs, timed or not, include those on the perfect crystal, but not any shared ones behind its element's energy."]}}